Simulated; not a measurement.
{"formula": "Ag3AuS2", "space_group": "R32", "property": "piezoelectric response", "method": {"name": "r²SCAN, from the Berry phases and stresses of strained cells, the Born charges and the vibrations at Γ, at 0 K", "program": "dft", "known_error": "In our tests of r²SCAN on three crystals like wurtzite, d₃₃ was 2 to 20% from the measured one, and a soft crystal's coefficients, or those whose electrons' and atoms' parts largely cancel, can be much further off."}, "notes": ["The coefficients are the independent ones of one domain, in Voigt's notation, with x along a and y in the plane of a and b. e is for a held strain, and d for a free crystal.", "The values leave out spin–orbit coupling.", "The remaining notes are on the crystal's structure and ground state.", "r²SCAN puts Cu's and Ag's filled d levels too high, so such a compound's gap is typically 0.6 to 1.1 eV too narrow, and can close."], "caution": "Some of these results are doubtful; see the notes after them.", "structure": {"cell": {"a": 7.599, "c": 8.558}, "sites": [["Ag", "9d", 0.6073, 0, 0], ["Au", "3a", 0, 0, 0], ["S", "6c", 0, 0, 0.2684]], "relaxed_in": "r²SCAN", "starting_structure": "a calculated one from the Alexandria database"}, "values": {"largest_longitudinal_e_C_per_m2": 0.1, "largest_longitudinal_d_pC_per_N": null, "largest_shear_d_pC_per_N": null, "size_of_hydrostatic_d_pC_per_N": 0.0, "largest_longitudinal_g_mV_m_per_N": null, "largest_thickness_coupling_k2_percent": 0.1, "largest_shear_thickness_coupling_k2_percent": null, "largest_clamped_film_e31f_C_per_m2": 0.22, "largest_harvesting_figure_GPa": 0.4, "e_C_per_m2": {"e11": 0.1, "e14": 0.08}, "d_pC_per_N": null, "elastic_constants_GPa": {"C11": 66.6, "C12": 52.0, "C13": 34.9, "C33": 58.8, "C44": 1.6, "C14": -1.4}}, "ground_state": {"method": "r²SCAN", "program": "dft", "energy_above_hull_meV_per_atom": 21, "magnetic_order": "none"}, "notes_on_the_results": {"notes": ["Strain coefficients, for a free crystal, as calculated but too unsure to count: d₁₁ = 13.9 and d₁₄ = 72.0 pC/N.", "The longitudinal e is largest in size along a, at +0.10 C/m². Of that, −0.35 comes from the electrons with the atoms held, and +0.45 from the atoms' shifts, to which the vibration at 277 cm⁻¹ (96% S, by kinetic energy) gives +0.24.", "A plate's most nearly longitudinal thickness vibration has a coupling k² of up to 0.1%, with the plate's normal along a. Along it, the static permittivity with the cell held is 14.0, and the stiffness against stretching is 67 GPa. A shear thickness vibration's k² is too unsure to count as a result, since a small error in the forces would change it by more than a quarter.", "In a film that its substrate holds in the plane, the transverse coefficient e₃₁,f, which is the charge on its faces for a stretch in the plane, is up to 0.22 C/m² in size, with the film's normal along a. The harvesting figure e₃₁,f²/ε is up to 0.4 GPa, with the normal along a, where the film's relative permittivity is 14.0.", "The strain coefficients d are too unsure to count one by one, since together they would change by more than a quarter with C₁₁, C₂₂, … C₆₆ each 1 GPa stiffer and the vibrations stiffer by their likely error. Most of that change comes from the elastic constants. So stiffened, the largest longitudinal d would be 9.0 pC/N, a plate's largest voltage coefficient g would be 75.0 mV m/N and the largest shear coefficient would be 34.5 pC/N. The crystal isn't polar, so an equal pressure on all sides gives no polarisation.", "Those oversensitive figures came out as follows: the shear k² 2.3%, the largest longitudinal d 13.9 pC/N, a plate's largest g 105.2 mV m/N and the largest shear coefficient 74.6 pC/N.", "The electrons' and the atoms' parts largely cancel, so e and the figures that follow from it are rough.", "The remaining notes are on the crystal's structure and ground state.", "Another structure of this formula, one from the Materials Project in space group I4_132, lies 15 meV per atom below the crystal."]}, "run_times": {"this_property": ["r²SCAN DFPT Γ-point phonons, permittivity and Born charges with their ground state (6 atoms, 5×5×5 k-mesh, 6×6×6 k-mesh for the field's response in a reduced basis): 1.7 min on 16 vCPUs (AMD EPYC).", "r²SCAN DFPT Γ-point phonons with their ground state (6 atoms, 500 k-points): 5.5 min on 16 vCPUs (AMD EPYC).", "r²SCAN single point with Berry-phase polarisation, 5 runs (6 atoms, 7×7×7 k-mesh): 31 to 63 s each on 4 vCPUs, summing to 3.8 min.", "Together these used 2.2 vCPU-hours."]}}